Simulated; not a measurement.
{"formula": "C4H9Cl3Sn", "space_group": "P2_1/m", "property": "band gap under pressure", "method": {"name": "r²SCAN+rVV10, from cells of slightly less and more volume with the shape and atoms relaxed, at 0 K", "program": "dft", "known_error": "In our tests of r²SCAN on nine mostly stiff crystals without moments, the gap's dE/d ln V was on average 1.0 eV from the measured one and its dE/dP 7 meV per GPa, though a soft crystal's error per GPa can be many times that."}, "notes": ["Its molecules, chains or layers are only weakly bound to one another, so the modulus, and any slope per GPa, is rough.", "The slopes leave out spin–orbit coupling, which can change them.", "The remaining notes are on the crystal's structure and ground state.", "In a crystal of molecules, the gap in r²SCAN+rVV10 was typically 35 to 45% narrower than by G₀W₀ in our tests."], "caution": "Some of these results are doubtful; see the notes after them.", "values": {"gap_slope_with_pressure_meV_per_GPa": -72.5, "gap_slope_with_log_volume_eV": 0.68, "least_direct_gap_slope_with_log_volume_eV": 0.56, "hydrostatic_bulk_modulus_GPa": 9.3}, "structure": {"cell": {"a": 6.172, "b": 9.932, "c": 7.676, "beta": 112.59}, "sites": [["Sn", "2e", 0.0711, 0.25, 0.0025], ["C", "2e", 0.0451, 0.25, 0.7062], ["C", "2e", 0.7859, 0.25, 0.5802], ["C", "4f", 0.171, 0.1235, 0.6845], ["H", "2e", 0.772, 0.25, 0.4335], ["H", "4f", 0.0873, 0.0314, 0.7048], ["H", "4f", 0.1659, 0.1229, 0.54], ["H", "4f", 0.305, 0.6605, 0.4006], ["H", "4f", 0.3548, 0.1221, 0.7806], ["Cl", "2e", 0.7325, 0.25, 0.0727], ["Cl", "4f", 0.2821, 0.0679, 0.1893]], "relaxed_in": "r²SCAN+rVV10", "starting_structure": "a measured one from the Crystallography Open Database"}, "ground_state": {"method": "r²SCAN+rVV10", "program": "dft", "energy_above_hull_meV_per_atom": 38, "band_gap_eV": 3.73, "band_gap_with_spin_orbit_eV": 3.74, "magnetic_order": "none"}, "notes_on_the_results": {"notes": ["With 2% less and more volume (steps of 0.02 in ln V), and the shape and atoms relaxed, the pressure changes by +0.20 and −0.17 GPa, which is a bulk modulus of 9.3 GPa. Each 1% of volume changes a by 0.35%, b by 0.53% and c by 0.18%, and the angles too.", "The r²SCAN+rVV10 gap changes by −13 meV when squeezed and by +14 meV when stretched, so dE/d ln V is 0.68 eV and dE/dP is −72.5 meV per GPa.", "The least direct gap changes by −11 meV when squeezed and by +12 meV when stretched, so its dE/d ln V is 0.56 eV and its dE/dP is −60.1 meV per GPa.", "In this method a strain lowers the structure's energy, so it is mechanically unstable, and these results are for it with its symmetry kept.", "A slope of under 1 eV in the volume is within the method's error, so even its sign is unsure.", "The remaining notes are on the crystal's structure and ground state.", "Its volume ends 5% smaller than in the measured structure from which it began. The calculation leaves out thermal and zero-point expansion."]}, "run_times": {"this_property": ["r²SCAN+rVV10 relaxation in a fixed cell, 9 runs (34 atoms, 108 k-points): from 14 s (1 step) to 55 s (7 steps) on 16 vCPUs, summing to 5.0 min.", "r²SCAN+rVV10 single point with band energies, 3 runs (34 atoms, 24 k-points, bands at 40 k-points): 10 to 20 s each on 16 vCPUs (Intel Xeon), summing to 44 s.", "Together these used 92 vCPU-minutes."]}}